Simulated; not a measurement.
{"formula": "Fr2NaCeBr6", "space_group": "Fm-3m", "property": "refractive index and optical absorption", "method": {"name": "r²SCAN+U by independent particles, moved to HSE06's gap, without excitons, local fields, phonons or spin–orbit coupling", "program": "dft", "known_error": "We have no test on magnets, and in our tests on 54 other crystals with direct gaps over 1.2 eV, it missed the refractive index measured below the gap by 3% on average."}, "notes": ["Spin–orbit coupling, which is left out, splits a partly filled f shell, and may change the gap and this spectrum markedly.", "The onsets share the error of HSE06's gap. We have no test on such magnets, and in our tests on 44 magnetic insulators of 3d metals HSE06 missed the measured gap by 0.7 eV on average.", "The remaining notes are on the crystal's structure and ground state.", "Nearly all the compounds of Fr from which the hull is built are copies of like elements' compounds, so a missing competing phase is likelier than usual.", "In our tests on UO₂, CeO₂ and CeF₃, the gap in r²SCAN+U was about 1 to 3 eV too narrow (against the measured gaps in Chen and Kaltsoyannis, J. Phys. Chem. C 126, 11426, 2022; Lukens et al., Chemical Science, 2023; and Itoh et al., Journal of Luminescence, 2009).", "r²SCAN+U can choose the wrong magnetic order, or give one to a crystal that really has none."], "caution": "Some of these results are doubtful; see the notes after them.", "structure": {"cell": {"a": 11.59}, "sites": [["Fr", "8c", 0.25, 0.25, 0.25], ["Na", "4a", 0, 0, 0], ["Ce", "4b", 0.5, 0.5, 0.5], ["Br", "24e", 0.2501, 0, 0]], "relaxed_in": "r²SCAN+U (U = 1 eV on Ce)", "starting_structure": "a guess, made by putting other elements into another crystal's structure, with its cell estimated from like compounds, by learned potentials and a fit to DFT's volumes"}, "values": {"refractive_index_at_long_wavelengths": 1.65, "electronic_permittivity": 2.71, "refractive_index_at_589_nm": 1.66, "abbe_number": 52, "onset_of_direct_absorption_at_1_per_μm_eV": 6.13, "onset_above_band_gap_eV": 1.32, "onset_of_direct_absorption_at_10_per_μm_eV": 7.22, "direct_absorption_at_589_nm_per_μm": 0, "efficiency_of_an_ideal_solar_cell_0.5_μm_thick_by_direct_absorption_percent": 0.0}, "ground_state": {"method": "r²SCAN+U", "program": "dft", "energy_above_hull_meV_per_atom": 0, "magnetic_order": "ferromagnetic", "kind_of_order_is_decided_in_this_method": false}, "notes_on_the_results": {"notes": ["Every transition is moved up by 2.69 eV, which makes the least direct gap 4.81 eV, as in HSE06. That is also its band gap.", "The transition across r²SCAN+U's least direct gap, at L, is forbidden or nearly so: its Kane energy 2|p|²/m is under 0.01 eV. No transition at that point up to 3.0 eV higher has a mean Kane energy of 1 eV.", "Direct absorption that is under 1 per μm, but can still matter in a thick piece, begins at the least direct gap of 4.81 eV.", "Up to 12 eV, the mean ε₂, smoothed by 0.1 eV, has peaks of 0.26 at 6.4 eV, 0.59 at 7.4 eV, 3.9 at 8.3 eV and 5.1 at 10.7 eV.", "The shift exceeds the gap that it corrects, so the strength of the absorption near the edge is uncertain. Where that absorption is strong, the index is uncertain too, even at long wavelengths. In a magnet one shift for all transitions is crude, and those within an ion's own shell, which colour many such crystals, are missing. r²SCAN+U misplaces the f levels of Ce, so the transitions from or to them are unreliable.", "The remaining notes are on the crystal's structure and ground state.", "The magnetic order is undecided, since the lowest states are too close to rank with confidence. The spins lie 8.2 Å or more apart and hardly couple, so they would be paramagnetic at all but the lowest temperatures."]}, "run_times": {"this_property": ["HSE06 single point with band energies (10 atoms, 16 k-points, bands at 2 k-points, spin-polarised): 3.7 min on 16 vCPUs (AMD EPYC).", "r²SCAN+U single point with independent-particle optics, 2 runs (10 atoms, 128 k-points, spin-polarised): 35 s (1 k-point for the optics, 34 empty bands) and 7.8 min (78 empty bands, k·p interpolation between the k-points) on 4 vCPUs.", "Together these used 93 vCPU-minutes."]}}